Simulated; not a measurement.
{"formula": "Ca4PtGa3", "space_group": "Pmm2", "property": "phonon-limited electrical resistivity", "method": {"name": "Harmonic phonons and their coupling to the electrons by linear response in r²SCAN, without spin–orbit coupling, and then the Boltzmann equation, whose result our own script scales to the converged plasma energy", "program": "dft", "known_error": "In our tests it gave 0.35 to 1.6 times the measured resistivities of 37 compounds, and typically 0.85 times."}, "notes": ["The mesh of phonons stands for a supercell 11 Å wide. The electrons' smearing of 0.4 eV, with which the phonons were calculated, can hide a weak charge-density wave. For the sums over the Fermi surface, the phonons and their coupling were interpolated onto a much denser mesh.", "The resistivity that is given without an axis is the inverse of the conductivity's mean over directions, the mean free path is a mean too, and the plasma energy a root mean square.", "Spin–orbit coupling is left out, which may matter with Pt.", "In our tests on 20 superconductors, λ in r²SCAN was typically 1.5 times the value inferred from experiment."], "caution": "Some of these results are doubtful; see the notes after them.", "structure": {"cell": {"a": 4.233, "b": 4.323, "c": 11.084}, "sites": [["Ca", "1a", 0, 0, 0], ["Ca", "1b", 0, 0.5, 0.2962], ["Ca", "1c", 0.5, 0, 0.5157], ["Ca", "1d", 0.5, 0.5, 0.7954], ["Pt", "1a", 0, 0, 0.7099], ["Ga", "1b", 0, 0.5, 0.5946], ["Ga", "1c", 0.5, 0, 0.22], ["Ga", "1d", 0.5, 0.5, 0.0835]], "relaxed_in": "r²SCAN", "starting_structure": "a calculated one from the Alexandria database"}, "values": {"resistivity_300K_microohm_cm": 45, "resistivity_by_axis_300K_microohm_cm": {"a": 30, "b": 38, "c": 140}, "resistivity_rise_300K_percent_per_K": 0.35, "resistivity_77K_microohm_cm": 8.9, "resistivity_of_8nm_wire_along_best_of_three_axes_300K_microohm_cm": 39, "current_weighted_mean_free_path_300K_nm": 5.1, "drude_lifetime_300K_fs": 9.2, "electronic_thermal_conductivity_by_wiedemann_franz_300K_W_per_m_K": 16, "plasma_energy_eV": 3.4, "plasma_energy_by_axis_eV": {"a": 4.6, "b": 3.4, "c": 1.8}, "root_mean_square_fermi_speed_1e6_m_per_s": 0.46, "states_of_both_spins_at_fermi_level_per_eV_per_atom": 0.55, "electron_phonon_coupling_lambda": 0.4, "transport_electron_phonon_coupling": 0.5, "phonon_energy_below_which_half_of_the_transport_coupling_lies_meV": 10, "phonon_energy_below_which_half_of_the_resistivity_at_77K_lies_meV": 8.7}, "ground_state": {"method": "r²SCAN", "program": "dft", "energy_above_hull_meV_per_atom": 27, "magnetic_order": "none"}, "notes_on_the_results": {"notes": ["In μΩ cm, the resistivity is 1207 times the transport coupling, λ_tr, over the square of the plasma energy in eV, times 0.98 for how fully 300 K excites the phonons, and times 0.90 for the rest: the current favours the states that scatter least, and the bands change within kT of the Fermi level. The rise with temperature and the value at 77 K are by Ziman's formula, which at 77 K lay 10 to 80% above the full Boltzmann equation in our tests.", "The wire is a square one along a, the best of three directions at right angles, whose walls scatter every electron diffusely. Wires in other directions may differ: in our two tests on cubic metals, they gave up to 7% more in NiAl, and about twice as much in ReO₃.", "The mean free path isn't scaled to the converged plasma energy, and its convergence with the mesh for the Fermi surface wasn't checked. With an eighth of the points on the mesh for the Fermi surface, the resistivity comes out within 1%, and the wire's differs by under 1%. The full mesh's density of states is within 3% of the converged one. The phonons' own mesh wasn't refined. The phonons were calculated directly at none of the wavevectors that would double the primitive cell, so an instability there could be missed."]}, "run_times": {"this_property": ["r²SCAN single point, 2 runs (8 atoms): 12 s (50 k-points) and 59 s (432 k-points) on 4 vCPUs (Intel Xeon).", "r²SCAN relaxation (8 atoms, 196 k-points, 6 steps): 30 s on 16 vCPUs (Intel Xeon).", "r²SCAN DFPT electron–phonon coupling with its ground state, Boltzmann resistivity and Eliashberg equations (8 atoms, 243 k-points, 9-point q-mesh, 4,608-point fine k- and q-mesh): 19 min on 60 vCPUs (Intel Xeon).", "Together these used 19 vCPU-hours."]}}